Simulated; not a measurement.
{"formula": "Hf2Ti", "space_group": "Pnma", "property": "Bader charges", "method": {"name": "r²SCAN, with Bader's analysis of the density", "program": "our DFT code", "known_error": "In our tests on over 100 crystals, our DFT code's and VASP's mean charges of an element differed by 0.01 e in the median, and by about 0.3 e at most, in perchlorates, where our DFT code's match a calculation with all the electrons."}, "notes": ["Sites are numbered by element in the order of the structure's list, and are given only where an element's atoms differ by 0.05 e or more.", "A Bader charge is not an oxidation state: in a salt it's usually smaller, and in an alloy it also counts how the atoms share the space.", "Our own script averages the atoms' charges, and gives any maximum of the density on a bond between two like atoms of a non-metal or metalloid to those atoms.", "Electrons between the atoms, as in an electride, count as an atom's unless the density has a maximum there.", "The values leave out spin–orbit coupling."], "values": {"mean_charges_e": {"Hf": 0.02, "Ti": -0.03}, "charges_of_unlike_sites_e": {"Hf1": 0.25, "Hf2": -0.22}, "mean_basin_volumes_Å3": {"Hf": 22.1, "Ti": 18.0}}, "structure": {"cell": {"a": 8.419, "b": 3.055, "c": 9.67}, "sites": [["Hf", "4c", 0.0672, 0.25, 0.1345], ["Hf", "4c", 0.1028, 0.25, 0.6103], ["Ti", "4c", 0.2517, 0.25, 0.875]], "relaxed_in": "r²SCAN", "starting_structure": "a calculated one from the Open Quantum Materials Database"}, "ground_state": {"method": "r²SCAN", "program": "our DFT code", "energy_above_hull_meV_per_atom": 33, "magnetic_order": "none"}, "run_times": {"this_property": ["Our DFT code, r²SCAN single point with Bader charges (12 atoms, 400 k-points): 50 s on 16 vCPUs (Intel Xeon)."]}}